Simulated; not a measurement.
{"formula": "MgZrRh4Zn2", "space_group": "P4/mmm", "property": "phonon-limited electrical resistivity", "method": {"name": "Harmonic phonons and their coupling to the electrons by linear response in r²SCAN, without spin–orbit coupling, and then the Boltzmann equation, whose result our own script scales to the converged plasma energy", "program": "dft", "known_error": "In our tests it gave 0.35 to 1.6 times the measured resistivities of 37 compounds, and typically 0.85 times."}, "notes": ["Mg and Zn are ordered here on sites with like surroundings, over which a real sample may mix them at random. The resistivity is the ordered model's. Scattering by disorder is left out, and can far outweigh the phonons', so the disordered alloy's may be many times higher.", "The mesh of phonons stands for a supercell 12 Å wide. The electrons' smearing of 0.4 eV, with which the phonons were calculated, can hide a weak charge-density wave. For the sums over the Fermi surface, the phonons and their coupling were interpolated onto a much denser mesh.", "The resistivity that is given without an axis is the inverse of the conductivity's mean over directions, the mean free path is a mean too, and the plasma energy a root mean square.", "In our tests on 20 superconductors, λ in r²SCAN was typically 1.5 times the value inferred from experiment."], "values": {"resistivity_300K_microohm_cm": 9.2, "resistivity_by_axis_300K_microohm_cm": {"a": 9.2, "c": 9.1}, "resistivity_rise_300K_percent_per_K": 0.36, "resistivity_77K_microohm_cm": 1.5, "resistivity_of_8nm_wire_along_best_of_three_axes_300K_microohm_cm": 16, "current_weighted_mean_free_path_300K_nm": 15, "drude_lifetime_300K_fs": 23, "electronic_thermal_conductivity_by_wiedemann_franz_300K_W_per_m_K": 80, "plasma_energy_eV": 4.8, "plasma_energy_by_axis_eV": {"a": 4.8, "c": 4.8}, "root_mean_square_fermi_speed_1e6_m_per_s": 0.61, "states_of_both_spins_at_fermi_level_per_eV_per_atom": 0.35, "electron_phonon_coupling_lambda": 0.18, "transport_electron_phonon_coupling": 0.19, "phonon_energy_below_which_half_of_the_transport_coupling_lies_meV": 16, "phonon_energy_below_which_half_of_the_resistivity_at_77K_lies_meV": 14}, "structure": {"cell": {"a": 4.354, "c": 6.166}, "sites": [["Mg", "1a", 0, 0, 0], ["Zr", "1d", 0.5, 0.5, 0.5], ["Rh", "4i", 0, 0.5, 0.2443], ["Zn", "1b", 0, 0, 0.5], ["Zn", "1c", 0.5, 0.5, 0]], "relaxed_in": "r²SCAN", "starting_structure": "a calculated one from the Open Quantum Materials Database"}, "ground_state": {"method": "r²SCAN", "program": "dft", "energy_above_hull_meV_per_atom": 0, "magnetic_order": "none"}, "notes_on_the_results": {"notes": ["In μΩ cm, the resistivity is 1207 times the transport coupling, λ_tr, over the square of the plasma energy in eV, times 0.96 for how fully 300 K excites the phonons, and times 0.98 for the rest: the current favours the states that scatter least, and the bands change within kT of the Fermi level. The rise with temperature and the value at 77 K are by Ziman's formula, which at 77 K lay 10 to 80% above the full Boltzmann equation in our tests.", "The wire is a square one along c, the best of three directions at right angles, whose walls scatter every electron diffusely. Wires in other directions may differ: in our two tests on cubic metals, they gave up to 7% more in NiAl, and about twice as much in ReO₃.", "The mean free path isn't scaled to the converged plasma energy, and its convergence with the mesh for the Fermi surface wasn't checked. With an eighth of the points on the mesh for the Fermi surface, the resistivity comes out 1% lower, and the wire's differs by under 1%. The full mesh's density of states is within 3% of the converged one. The phonons' own mesh wasn't refined. At q = (0.5, 0, 0), q = (0.5, 0, 0.5), q = (0.5, 0.5, 0) and q = (0.5, 0.5, 0.5) in the reciprocal axes of the cell that is given, where a distortion would double the primitive cell, the phonons are merely interpolated, so an instability there could be missed."]}, "run_times": {"this_property": ["r²SCAN single point, 2 runs (8 atoms): 7 s (72 k-points) and 18 s (720 k-points) on 4 vCPUs (Intel Xeon).", "r²SCAN relaxation (8 atoms, 360 k-points, 2 steps): 17 s on 4 vCPUs (Intel Xeon).", "r²SCAN DFPT electron–phonon coupling with its ground state, Boltzmann resistivity and Eliashberg equations (8 atoms, 486 k-points, 18-point q-mesh, 9,216-point fine k- and q-mesh): 8.2 min on 60 vCPUs (Intel Xeon).", "Together these used 8.2 vCPU-hours."]}}